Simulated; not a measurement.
{"formula": "MgPd4Pt3", "space_group": "C2/m", "property": "electric field gradients and quadrupole couplings", "method": {"name": "r²SCAN", "program": "our DFT code", "known_error": "These runs use's own PAW data, which differ from the ground state's."}, "notes": ["The gradients are for atoms at rest. Vzz is the tensor's principal value of largest size. A coupling is the size of eQVzz/h, for the isotope's tabulated quadrupole moment Q (Stone, IAEA, INDC(NDS)-0833, 2021). A site's number counts its element's sites in the structure's order.", "Spin–orbit coupling is left out, which can move the gradients at and beside Pt. In our tests it moved some heavy elements' by next to nothing, and Bi's in Bi₂Se₃ by over half."], "caution": "Some of these results are doubtful; see the notes after them.", "values": {"sites": {"Mg": {"Vzz_1e21_V_per_m2": 0.43, "asymmetry": 0.33, "isotope": "25Mg", "quadrupole_coupling_size_MHz": 2.08, "highest_NQR_line_MHz": 0.612}, "Pd1": {"Vzz_1e21_V_per_m2": 2.12, "asymmetry": 0.47, "isotope": "105Pd", "quadrupole_coupling_size_MHz": 33.9, "highest_NQR_line_MHz": 9.77}, "Pd2": {"Vzz_1e21_V_per_m2": 2.48, "asymmetry": 0.37, "isotope": "105Pd", "quadrupole_coupling_size_MHz": 39.5, "highest_NQR_line_MHz": 11.5}, "Pt1": {"Vzz_1e21_V_per_m2": -6.02, "asymmetry": 0.95, "Vzz_axis": "at 24° to its shortest bond (to Pd)"}, "Pt2": {"Vzz_1e21_V_per_m2": 0.86, "asymmetry": 0.86, "Vzz_axis": "at 48° to its shortest bond (to Pd)"}}}, "structure": {"cell": {"a": 8.669, "b": 3.966, "c": 7.956, "beta": 117.65}, "sites": [["Mg", "2a", 0, 0, 0], ["Pd", "4i", 0.247, 0, 0.3724], ["Pd", "4i", 0.2519, 0, 0.8747], ["Pt", "2c", 0, 0, 0.5], ["Pt", "4i", 0.4977, 0, 0.2495]], "relaxed_in": "r²SCAN", "starting_structure": "a calculated one from the Alexandria database"}, "ground_state": {"method": "r²SCAN", "program": "our DFT code", "energy_above_hull_meV_per_atom": 62, "magnetic_order": "none"}, "notes_on_the_results": {"notes": ["By Löwdin's projections in our DFT code, Pt1's d orbitals hold 9.00 electrons, and dxy + dx²−y² − (dxz + dyz)/2 − dz² is −0.04, with z along the axis of Vzz; Pt2's d orbitals hold 9.10 electrons, and dxy + dx²−y² − (dxz + dyz)/2 − dz² is −0.02, with z along the axis of Vzz. These counts move charge from anions to cations, so they compare only between sites with like neighbours, and to about 0.03 electron. A positive imbalance makes Vzz more positive, but uneven p orbitals, which aren't counted, often outweigh it.", "The gradient at Pd1, Pd2, Pt1 and Pt2 is what is left of large parts that cancel. In our repeats of gradients over 0.3 × 10²¹ V/m² that passed our other checks, our DFT code's and VASP's sizes differed by over a quarter at 3 of 36 sites of Pd.", "At Mg, Pd1 and Pd2, a coarser mesh of k-points may change the gradient by up to a quarter, or by 0.04 × 10²¹ V/m² where it is small.", "We haven't compared a gradient at Pt1 and Pt2 with measurement, so the known error doesn't cover it.", "Where the asymmetry is near 1, Vzz's sign and axis say little."]}, "run_times": {"this_property": ["Our DFT code, r²SCAN single point with electric field gradients (8 atoms, 3,630 k-points): 92 s on 16 vCPUs (Intel Xeon).", "Our DFT code, r²SCAN single point with electric field gradients on a coarser k-mesh as a check (8 atoms, 1,728 k-points): 2.6 min on 4 vCPUs (Intel Xeon).", "Our DFT code, r²SCAN single point (8 atoms, 810 k-points): 23 s on 16 vCPUs (AMD EPYC).", "Together these used 41 vCPU-minutes."]}}